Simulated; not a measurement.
{"formula": "Pb4SeS3", "space_group": "R-3m", "property": "band gap", "method": {"name": "HSE06, without phonons or spin–orbit coupling, but for the values that name the coupling", "program": "dft", "known_error": "In our tests on 56 compounds of Tl, Pb or Bi, HSE06 without spin–orbit coupling missed the measured gap by 0.5 eV on average, and was usually too wide."}, "notes": ["The change that spin–orbit coupling makes to the gap is from HSE06 made self-consistent with it.", "The gap with the coupling is the one to compare with measurement.", "In our tests on 16 gaps under 4 eV, HSE06 with the coupling was 0.2 eV narrower than measured on average, and it can be 1 eV narrower in an ionic crystal.", "Coordinates of k are in the reciprocal axes of the conventional cell.", "The remaining notes are on the crystal's structure and ground state.", "The ground state's two gaps alone don't show whether spin–orbit coupling has inverted the bands."], "caution": "Some of these results are doubtful; see the notes after them.", "values": {"band_gap_eV": 0.78, "gap_type": "direct", "valence_top_at": "Γ", "conduction_bottom_at": "Γ", "least_direct_gap_eV": 0.78, "band_gap_with_spin_orbit_eV": 0.26, "least_direct_gap_with_spin_orbit_eV": 0.26}, "structure": {"cell": {"a": 4.237, "c": 41.518}, "sites": [["Pb", "6c", 0, 0, 0.1258], ["Pb", "6c", 0, 0, 0.3773], ["Se", "3a", 0, 0, 0], ["S", "3b", 0, 0, 0.5], ["S", "6c", 0, 0, 0.2485]], "relaxed_in": "r²SCAN+rVV10", "starting_structure": "a calculated one from the Materials Project"}, "ground_state": {"method": "r²SCAN+rVV10", "program": "dft", "energy_above_hull_meV_per_atom": 4, "band_gap_eV": 0.57, "band_gap_with_spin_orbit_eV": 0.08, "magnetic_order": "none"}, "notes_on_the_results": {"notes": ["The conduction bands are as low at the zone-boundary point k = (0, 0.5, 1), to within 0.01 eV.", "In so narrow a gap the coupling may have inverted the bands, which this calculation doesn't check."]}, "run_times": {"this_property": ["HSE06 single point with band energies (8 atoms, 100 k-points, bands at 2 k-points): 20 s on 16 vCPUs (AMD EPYC).", "HSE06+SOC single point (8 atoms, 100 k-points): 2.5 min on 16 vCPUs (Intel Xeon).", "HSE06+SOC single point with band energies, 2 runs (8 atoms, 100 k-points, bands at 3 k-points): 2.3 to 2.4 min each on 32 vCPUs (AMD EPYC).", "Together these used 3.3 vCPU-hours."]}}